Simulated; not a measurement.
{"formula": "In2GeSe4", "space_group": "C2/m", "property": "lattice thermal conductivity", "of": {"temperature_K": 300}, "method": {"name": "harmonic phonons by finite displacements in r²SCAN+rVV10", "program": "Our DFT code for the forces and phonopy 4.13 for the interpolation, with our own scripts for the force constants and sums", "known_error": "In our tests of r²SCAN, 11 of 136 crystals with a measured structure had an imaginary mode, and in 7 crystals whose lowest mode was at 20i to 73i cm⁻¹, VASP's lay within 9 cm⁻¹ of it."}, "notes": ["Wavevectors q are in the reciprocal axes of the conventional cell."], "caution": "Some of these results are doubtful; see the notes after them.", "structure": {"cell": {"a": 14.169, "b": 3.993, "c": 6.787, "beta": 114.85}, "sites": [["In", "4i", 0.27, 0, 0.2872], ["Ge", "2a", 0, 0, 0], ["Se", "4i", 0.1206, 0, 0.4467], ["Se", "4i", 0.3637, 0, 0.0131]], "relaxed_in": "r²SCAN+rVV10", "starting_structure": "a calculated one from the Alexandria database"}, "values": {"conductivity_W_per_m_K": null}, "ground_state": {"method": "r²SCAN+rVV10", "program": "our DFT code", "energy_above_hull_meV_per_atom": 64, "magnetic_order": "none"}, "notes_on_the_results": {"notes": ["No conductivity was calculated, since the Boltzmann equation needs every phonon to be real.", "There are imaginary modes at 3 of the 6 wavevectors that were calculated. The lowest calculated mode is 44i cm⁻¹ at q = (0, 0, 1/2). It has 74% of its kinetic energy on Se and 22% on Ge. Se moves furthest. So the crystal would distort at 0 K, unless zero-point motion prevents it. Heat can make such a structure stable, which harmonic phonons can't show.", "The remaining notes are on the crystal's structure and ground state.", "In r²SCAN+rVV10, a gap as narrow as this crystal's is often half the real one, or less."]}, "run_times": {"this_property": ["Our DFT code, r²SCAN+rVV10 single point, 65 runs: from 17 s (7 atoms, 384 k-points) to 51 s (14 atoms, 192 k-points) on 16 vCPUs (AMD EPYC), summing to 39 min.", "Our DFT code, r²SCAN DFPT permittivity and Born charges with their ground state (7 atoms, 240 k-points, further k-points of its own for the field's response): 5.7 min on 4 vCPUs (Intel Xeon Platinum 8488C).", "phonopy, phonon spectrum and thermal properties from given force constants (7 atoms): 2 s on 4 vCPUs (AMD EPYC).", "phonopy, phonon density of states from given force constants (7 atoms): 2 s on 4 vCPUs (AMD EPYC).", "Together these used 11 vCPU-hours."]}}